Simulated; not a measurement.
{"formula": "Na2GdF6", "space_group": "P321", "property": "Mössbauer parameters", "of": {"nucleus": "155Gd"}, "method": {"name": "r²SCAN", "program": "dft", "known_error": "In our tests its isomer shifts missed 17 measured ones by 0.02 mm/s on average, of a range of 0.7."}, "notes": ["The parameters are for atoms at rest. Velocities are for the γ ray of 86.5 keV. The coupling is eQVzz, for the ground level's tabulated quadrupole moment Q of +1270 mb (Stone, IAEA, INDC(NDS)-0833, 2021).", "The isomer shift is against a source in SmPd₃, from the density at the nucleus by a straight line that is fitted to the measured shifts of 17 sites. Thirteen of those sites are in closely related silicides, and none is in an oxide. In our tests on three metals, Vzz was 0.4 to 1.6 times the measured one.", "Spin–orbit coupling is left out, which can move the gradients at and beside Gd. In our tests it moved some heavy elements' by next to nothing, and Bi's in Bi₂Se₃ by over half.", "The gradients are those of the magnetic state, whose order, uneven filling of the orbitals or slight distortion can give a site a gradient or an asymmetry that the structure's symmetry forbids.", "The remaining notes are on the crystal's structure and ground state.", "r²SCAN can choose the wrong magnetic order, or give one to a crystal that really has none."], "caution": "The crystal's structure or ground state is in some doubt; see the notes after the results.", "structure": {"cell": {"a": 6.003, "c": 7.226}, "sites": [["Na", "2d", "1/3", "2/3", 0.449], ["Na", "2d", "1/3", "2/3", 0.9773], ["Gd", "2c", 0, 0, 0.254], ["F", "3e", 0.7502, 0, 0], ["F", "3f", 0.7435, 0, 0.5], ["F", "6g", 0.0151, 0.3873, 0.2336]], "relaxed_in": "r²SCAN", "starting_structure": "a guess, made by putting other elements into another crystal's structure, and relaxing or resizing it with learned potentials"}, "values": {"sites": {"Gd": {"isomer_shift_mm_per_s": 0.56, "quadrupole_coupling_mm_per_s": -1.05, "Vzz_1e21_V_per_m2": -2.39, "asymmetry": 0, "Vzz_axis": "along c"}}}, "ground_state": {"method": "r²SCAN", "program": "dft", "energy_above_hull_meV_per_atom": 73, "magnetic_order": "antiferromagnetic"}, "notes_on_the_results": {"notes": ["No hyperfine field is given, since in our tests at Eu and Gd its contact part was 3 to 8 times the whole measured field.", "The remaining notes are on the crystal's structure and ground state.", "The crystal's relaxation began in space group P321 with 9 atoms in the primitive cell, and didn't keep that symmetry.", "The pattern of the opposed spins is in doubt, since the order that was lowest in rougher runs seems to lack a change of structure by which the ground state gained.", "Against the structure on which the magnetic orders were first compared, the lowest one's relaxation shifts atoms by up to 0.14 Å.", "In r²SCAN, a gap as narrow as this crystal's is often half the real one, or less."]}, "run_times": {"this_property": ["r²SCAN single point with electric field gradients, 2 runs (36 atoms, spin-polarised): 2.0 min (144 k-points) and 6.9 min (243 k-points) on 16 vCPUs (Intel Xeon)."]}}